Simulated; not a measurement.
{"formula": "Sc2NS", "space_group": "P6_3/mmc", "property": "relaxed structure and formation energy", "method": {"name": "r²SCAN", "program": "dft", "known_error": "On compounds other than oxides and halides in our tests, it missed measured formation enthalpies by 0.06 eV per atom and volumes by 1.6% on average. Its competing phases and elements may have used any of our builds. Put on one zero, their energies agreed within 0.13 meV per atom in nine of ten, but about one magnetic run in fifty ended in another state."}, "notes": ["A learned potential took the relaxation's first steps, and DFT finished it. No distortion of lower symmetry was looked for, except any that an order of spins or orbitals brings, so the crystal may be unstable against one.", "The hull is built from a list of measured and predicted phases of these elements, in the same method. Most of those were relaxed by a learned potential and then loosely by DFT, which in a few left the potential's cell as it was.", "In our tests the cohesive energies of 22 transition metals missed by 0.4 eV per atom on average, and a compound carries its elements' errors in proportion.", "The states at the Fermi level are averaged over about 0.1 eV.", "The formation energy is relative to hcp Sc (ferromagnetic in r²SCAN, unlike the real metal; the moments lower that metal by about 40 meV per Sc atom), N₂ molecules and orthorhombic S₈.", "Our list of phases has no other structure of this formula, so none was compared."], "structure": {"cell": {"a": 3.361, "c": 11.735}, "sites": [["Sc", "4f", "1/3", "2/3", 0.6011], ["N", "2a", 0, 0, 0], ["S", "2c", "1/3", "2/3", 0.25]], "relaxed_in": "r²SCAN", "before_relaxation": {"source": "a calculated one, made by putting other elements into a structure from the Materials Project or the Crystallography Open Database and relaxing it with the learned potential PET-OMat", "space_group": "P6_3/mmc", "cell": {"a": 3.367, "c": 11.809}, "sites": [["Sc", "4f", "1/3", "2/3", 0.601], ["N", "2a", 0, 0, 0], ["S", "2c", "1/3", "2/3", 0.25]]}}, "values": {"formation_energy_eV_per_atom": -2.116, "energy_above_hull_meV_per_atom": 36, "cohesive_energy_eV_per_atom": 6.07, "band_gap_eV": 0.0, "states_at_fermi_level_per_eV_per_atom": 0.42, "unenhanced_sommerfeld_coefficient_mJ_per_K2_per_mol_of_atoms": 0.98, "density_g_per_cm3": 3.93, "volume_Å3_per_atom": 14.35, "magnetic_order": "none", "dimensions_of_bonding": 3, "is_polar": false, "nearest_neighbours_Å": {"Sc–N": 2.27, "Sc–S": 2.61}, "neighbours": {"Sc": "3 N at 2.27 Å, 3 S at 2.61 Å and 10 Sc (3 at 3.07, 6 at 3.36 and 1 at 3.49 Å) [ScN₃S₃ octahedron, angles 80 to 95°]", "N": "6 Sc at 2.27 Å", "S": "6 Sc at 2.61 Å"}, "lowest_mixture_of_other_formulas": [{"formula": "ScN", "space_group": "Fm-3m", "share_of_atoms": 0.5, "formation_energy_eV_per_atom": -2.18, "structure_is_from": "the Materials Project"}, {"formula": "ScS", "space_group": "P6_3/mmc", "share_of_atoms": 0.5, "formation_energy_eV_per_atom": -2.123, "structure_is_by_analogy": true}], "energy_above_that_mixture_meV_per_atom": 36}, "notes_on_the_results": {"notes": ["Through its 3 N and 3 S, Sc shares a face with 1 Sc, edges with 9 Sc, and corners with 9 Sc (Sc–N/S–Sc 136 to 180°).", "The relaxed crystal is itself among the listed phases, one from OQMD.", "No lower state came from starting with parallel or opposed spins."]}, "run_times": {"relaxation_and_ground_state": ["r²SCAN single point, 10 runs (8 atoms): from 7 s (363 k-points, light settings) to 14 s (363 k-points, spin-polarised, light settings) on 4 vCPUs (AMD EPYC), summing to 1.9 min.", "r²SCAN single point, 2 runs (16 atoms, 162 k-points, spin-polarised, light settings): 6 to 8 s each on 16 vCPUs (AMD EPYC).", "r²SCAN relaxation (8 atoms, 484 k-points, 6 steps): 15 s on 4 vCPUs (AMD EPYC).", "r²SCAN relaxation (8 atoms, 1,125 k-points, 6 steps): 8 s on 16 vCPUs (AMD EPYC).", "r²SCAN single point with band energies (8 atoms, 576 k-points, bands at 180 k-points): 16 s on 4 vCPUs (AMD EPYC).", "Together these used 16 vCPU-minutes."]}}